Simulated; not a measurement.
{"formula": "Ti2BiN", "space_group": "P6_3/mmc", "property": "orbital make-up of the electronic states", "method": {"name": "r²SCAN, with Löwdin's projections of the states", "program": "our DFT code", "known_error": "In our tests on 61 crystals, our DFT code and VASP agreed within 0.05 eV on a centre and 1 point on a share nine times in ten, but another choice of orbitals often changes a share by 10 to 60% of itself, and typically moves a centre by 0.1 eV, or by 0.3 for an early metal's d and 0.7 for a metal's p."}, "notes": ["Our DFT code projects the states on free atoms' orbitals, made orthogonal by Löwdin's method, and our own script averages over energy, so counts and shares are approximate.", "A shell's centre is the mean energy of the middle 80% of its filled states, over all its element's atoms, and its marks are the means around their 10% and 90% points. Its count includes its share of the bonds, so a formally empty shell has one too.", "What a shell has below the lowest energy that is counted, as in the 2s bands of N, O and F, is left out, so its count can be short.", "Energies are from the Fermi level, and states are counted down to −12 eV, or −17 for Bi 6s. A shell may have gaps between its marks, so its centre is a mean and needn't be a level. Weight in a distant band can pull a mark far out, and the centre too.", "Densities of states are of both spins, and are converged to about 5%, except beside narrow peaks and in dips. Those at the Fermi level are averaged over about 0.1 eV, so beside a steep edge they take in its tail.", "The rest of the states lies in shells that aren't named, such as most elements' outer s, or in no orbital, as between the atoms. Most metals' empty p shells aren't projected on, so their neighbours' counts and shares take in part of that weight.", "These states are calculated without spin–orbit coupling, which would split Bi 6p."], "values": {"filled_shells": {"Ti 3d": {"electrons_per_atom": 2.8, "centre_eV": -2.37, "lower_mark_eV": -5.8, "upper_mark_eV": -0.3}, "Bi 6s": {"electrons_per_atom": 1.7, "centre_eV": -11.81, "lower_mark_eV": -13.8, "upper_mark_eV": -7.3}, "Bi 6p": {"electrons_per_atom": 3.4, "centre_eV": -3.65, "lower_mark_eV": -6.1, "upper_mark_eV": -1.0}, "N 2p": {"electrons_per_atom": 4.2, "centre_eV": -5.4, "lower_mark_eV": -6.4, "upper_mark_eV": -4.1}}, "states_at_the_fermi_level_per_eV_per_atom": 0.45, "mean_states_per_eV_per_atom_in_ranges_from_the_fermi_level": {"−1.5 to 0 eV": 0.52, "−0.3 to 0 eV": 0.56, "0 to 0.3 eV": 0.4, "0 to 1.5 eV": 0.73}, "shares_at_the_fermi_level_percent": {"Ti 3d": 73, "Bi 6p": 19, "N 2p": 3, "Bi 6s": 1, "the rest": 4}, "states_at_the_fermi_level_per_eV_per_atom_of_its_element": {"Ti 3d": 0.65, "Bi 6s": 0.015, "Bi 6p": 0.34, "N 2p": 0.057}}, "structure": {"cell": {"a": 3.3, "c": 13.049}, "sites": [["Ti", "4f", "1/3", "2/3", 0.5734], ["Bi", "2c", "1/3", "2/3", 0.25], ["N", "2a", 0, 0, 0]], "relaxed_in": "r²SCAN", "starting_structure": "a calculated one from the Open Quantum Materials Database"}, "ground_state": {"method": "r²SCAN", "program": "our DFT code", "energy_above_hull_meV_per_atom": 137, "magnetic_order": "none"}, "notes_on_the_results": {"notes": ["Within 1.5 eV of the Fermi level the density of states, per eV and atom and averaged over about 0.1 eV, is highest (1.22) at +1.00 eV. Within 1.5 eV of the Fermi level it is lowest (0.30) at −1.30 eV."]}, "run_times": {"this_property": ["Our DFT code, r²SCAN single point with density of states (8 atoms, 432 k-points, 2,645-point k-mesh for the density of states): 35 s on 4 vCPUs (Intel Xeon)."]}}